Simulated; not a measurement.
{"formula": "Sr3CaRu2O9", "space_group": "P2_1/c", "property": "refractive index and optical absorption", "method": {"name": "r²SCAN by independent particles, moved to HSE06's gap, without excitons, local fields, phonons or spin–orbit coupling", "program": "dft", "known_error": "We have no test on magnets, and in our tests on 54 other crystals with direct gaps over 1.2 eV, it missed the refractive index measured below the gap by 3% on average."}, "notes": ["In a magnet one shift for all transitions is crude, and those within an ion's own shell, which colour many such crystals, are missing.", "The onsets share the error of HSE06's gap. In our one test on a magnet of a 4d or 5d metal HSE06's gap was about 2 eV wider than the measured one, and in 44 magnetic insulators of 3d metals it missed by 0.7 eV on average.", "The remaining notes are on the crystal's structure and ground state.", "r²SCAN can choose the wrong magnetic order, or give one to a crystal that really has none."], "caution": "The crystal's structure or ground state is in some doubt; see the notes after the results.", "structure": {"cell": {"a": 14.018, "b": 5.702, "c": 9.85, "beta": 89.99}, "sites": [["Sr", "4e", 0.0834, 0.0298, 0.6669], ["Sr", "4e", 0.2517, 0.5323, 0.4943], ["Sr", "4e", 0.4124, 0.0297, 0.3326], ["Ca", "2a", 0, 0, 0], ["Ca", "2b", 0.5, 0, 0], ["Ru", "4e", 0.169, 0.5017, 0.8299], ["Ru", "4e", 0.3303, 0.0029, 0.6632], ["O", "4e", 0.0714, 0.1969, 0.3972], ["O", "4e", 0.094, 0.7332, 0.3744], ["O", "4e", 0.115, 0.0132, 0.1554], ["O", "4e", 0.2281, 0.5112, 0.0188], ["O", "4e", 0.25, 0.218, 0.7816], ["O", "4e", 0.2719, 0.719, 0.7591], ["O", "4e", 0.3833, 0.2331, 0.0765], ["O", "4e", 0.4053, 0.6992, 0.0547], ["O", "4e", 0.4276, 0.011, 0.797]], "relaxed_in": "r²SCAN", "starting_structure": "a measured one from the Crystallography Open Database"}, "values": {"refractive_index_at_long_wavelengths": 2.35, "electronic_permittivity": 5.5, "refractive_index_at_589_nm": 2.55, "refractive_index_at_589_nm_by_polarisation": {"along b": 2.54, "nearly perpendicular to the ab plane": 2.54, "at 8° from a": 2.57}, "birefringence_at_long_wavelengths": 0.006, "birefringence_at_589_nm": 0.024, "abbe_number": null, "onset_of_direct_absorption_at_1_per_μm_eV": 2.76, "onset_above_band_gap_eV": 0.15, "onset_of_direct_absorption_at_10_per_μm_eV": 2.99, "direct_absorption_at_589_nm_per_μm": 0, "efficiency_of_an_ideal_solar_cell_0.5_μm_thick_by_direct_absorption_percent": 7.5}, "ground_state": {"method": "r²SCAN", "program": "dft", "energy_above_hull_meV_per_atom": 0, "magnetic_order": "antiferromagnetic"}, "notes_on_the_results": {"notes": ["Every transition is moved up by 1.32 eV, which makes the least direct gap 2.64 eV, as in HSE06. The band gap in HSE06 is 2.61 eV, and without phonons nothing is absorbed between the two.", "The transition across r²SCAN's least direct gap, at Γ, is forbidden or nearly so: its Kane energy 2|p|²/m is under 0.01 eV. The first transition at that point whose mean Kane energy is 1 eV or more lies 1.50 eV higher.", "The polarisations' onsets lie close together: their spread, from where one reaches 1 per μm to where all do, is 0.07 eV.", "Up to 10 eV, the mean ε₂, smoothed, has peaks of 8.4 at 3.2 eV, 7.6 at 4.3 eV, 5.3 at 6.2 eV and 7.3 at 7.8 eV.", "The mean index rises by 0.2521 from 656 to 486 nm, for an Abbe number of 6.2, which doesn't count, since the crystal absorbs at or near those wavelengths.", "Sunlight (AM1.5G) offers 4.9 mA/cm² above the band gap of 2.61 eV, of which a film 500 nm thick on a mirror, with no reflection at its front, absorbs 3.5. With only the radiative loss of a perfect absorber with that gap, a film's efficiency would be 7.5%.", "The remaining notes are on the crystal's structure and ground state.", "Without a U, the gap in r²SCAN of a compound with moments on an open d shell can be several times too narrow.", "The ground state leaves out spin–orbit coupling, which is strong on Ru, and can change or remove the moments, and with them the order and any gap."]}, "run_times": {"this_property": ["HSE06 single point with band energies (60 atoms, 8 k-points, bands at 5 k-points, spin-polarised): 6.3 min on 32 vCPUs (AMD EPYC).", "r²SCAN single point with independent-particle optics, 2 runs (60 atoms, 48 k-points, spin-polarised): 5.2 min (1 k-point for the optics, 195 empty bands) and 1.9 h (291 empty bands) on 16 vCPUs (AMD EPYC).", "Together these used 35 vCPU-hours."]}}